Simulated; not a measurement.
{"formula": "Ti3Au4Sn4", "space_group": "I-42m", "property": "Mössbauer parameters", "of": {"nucleus": "197Au"}, "method": {"name": "r²SCAN", "program": "dft", "known_error": "Those of linear gold(I) were 11 to 38% too small, and those of square-planar gold(III) up to 1.9 mm/s off, most of all where the measured one is near zero."}, "notes": ["Spin–orbit coupling is left out, which can move the gradients at and beside Au and Sn. In our tests it moved some heavy elements' by next to nothing, and Bi's in Bi₂Se₃ by over half.", "The line was fitted to shifts from −1.47 to +2.45 mm/s, so one outside that range may be further off.", "The remaining notes are on the crystal's structure and ground state.", "In an intermetallic compound, boride, carbide or silicide of a transition metal, the gap in r²SCAN can be too wide as well as too narrow."], "structure": {"cell": {"a": 6.283, "c": 12.554}, "sites": [["Ti", "2a", 0, 0, 0], ["Ti", "4d", 0, 0.5, 0.25], ["Au", "8i", 0.2337, 0.2337, 0.1288], ["Sn", "4c", 0, 0.5, 0], ["Sn", "4e", 0, 0, 0.2687]], "relaxed_in": "r²SCAN", "starting_structure": "a calculated one from the Open Quantum Materials Database"}, "values": {"sites": {"Au": {"isomer_shift_mm_per_s": null, "quadrupole_splitting_mm_per_s": 0.5, "Vzz_1e21_V_per_m2": 4.71, "asymmetry": 0.12, "Vzz_axis": "towards a neighbouring Sn"}}}, "ground_state": {"method": "r²SCAN", "program": "dft", "energy_above_hull_meV_per_atom": 0, "magnetic_order": "none"}, "notes_on_the_results": {"notes": ["The parameters are for atoms at rest. Velocities are for the γ ray of 77.3 keV. The splitting has the sign of eQVzz, for the ground level's tabulated quadrupole moment Q of +547 mb (Stone, IAEA, INDC(NDS)-0833, 2021).", "At Au the isomer shift comes out as +4.96 mm/s.", "By Löwdin's projections in the DFT code, Au's d orbitals hold 9.51 electrons, and dxy + dx²−y² − (dxz + dyz)/2 − dz² is −0.08, with z along the axis of Vzz. These counts move charge from anions to cations, so they compare only between sites with like neighbours, and to about 0.03 electron. A positive imbalance makes Vzz more positive, but uneven p orbitals, which aren't counted, often outweigh it.", "The isomer shift is against a source in Pt, from the density at the nucleus by a straight line that is fitted to the measured shifts of 12 sites. It misses those by nearly a fifth of their range, so the shift isn't given as a value."]}, "run_times": {"this_property": ["r²SCAN single point with electric field gradients (11 atoms, 147 k-points): 16 s on 4 vCPUs (Intel Xeon).", "r²SCAN single point (11 atoms, 147 k-points): 19 s on 4 vCPUs (AMD EPYC).", "Together these used 2.3 vCPU-minutes."]}}